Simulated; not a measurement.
{"material": "amorphous La₀.₈Sc₀.₂O₁.₅ on GaN", "family": "amorphous insulators on GaN and silicon carbide", "design": {"channel": "GaN", "host": "La", "guest": "Sc", "share": 0.2, "nitrogen": 0}, "what": "one periodic stack of amorphous La₀.₈Sc₀.₂O₁.₅ and GaN(0001), with two interfaces", "formula": "Ga120La32Sc8H18N120O69", "method": "Quenched from the melt with the learned potential PET-MAD, and partly relaxed in r²SCAN with the channel's inner planes held. The barriers use this stack's line-up, HSE06 edges for the channel, and dielectric-dependent PBE0 edges for the vibrating glass. The channel is two mirrored halves, whose backs are capped with hydrogen and face each other across a gap.", "check_against_measurements": {"summary": "Barriers for holes were compared with 18 photoemission values from three groups, mostly of simple oxides on GaN. A change of insulator within one group's values was 0.63 eV off, against 1.03 eV for predicting no change, but among the metal oxides alone it was hardly better than predicting no change. Barriers for electrons failed the same check (1.6 eV off, no better than no change), and oxynitrides, the interface's own dipole and the other properties are unchecked.", "properties": {"barrier for holes": {"bar": "missed, with an error in a change of 0.63 eV, where 0.5 was allowed and predicting no change gives 1.03", "least_change_taken_as_resolved": "0.65 eV"}}, "failed": {"barrier for electrons": "an error in a change of 1.63 eV, against a bar of 0.50 and 1.60 for predicting no change"}}, "known_limit": "Against 12 measured cases on GaN and SiC, ten of this method's conduction edges were within about 0.8 eV, as often high as low. MgO's was about 3 eV too low, and that of an oxide of Al and Ti 1.5 eV too high. So a change in the barrier for electrons between insulators was no better than predicting none.", "caveats": ["By our own rule, a cell is partly crystallised if its cations' strongest Bragg peak is over half a perfect crystal's. Glassy ones have 0.15 to 0.4 of it, and some lie between.", "The hybrid's gaps of these glasses can miss those of real films by about 2 eV either way. Silica's is 9.9 eV against a measured 8.9 (Afanas'ev and Stesmans, 2000), and MgO's barriers on GaN are 2.3 eV for holes and 0.1 for electrons, against a measured 1.2 and 2.8 (Supardan and colleagues, 2019)."], "against_photoemission": "This very pair wasn't compared. In the check's La₂O₃ on GaN, the barrier for holes is 0.97 eV below one group's measured value. This design may miss by another amount.", "quench_ps": 13.8, "partly_crystallised": false, "strongest_bragg_peak_of_the_cations": 0.37, "barriers_ev": {"electrons": 2.094, "holes": 0.078}, "r2scan_gap_at_one_k_point_ev": 1.653, "largest_force_left_ev_angstrom": 0.214, "structure_from_learned_potential": {"lattice_angstrom": [[9.567, 5.524, 0.0], [-9.567, 5.524, 0.0], [0.0, 0.0, 48.143]], "sites_fractional": [["Ga", 0.0056, 0.5039, 0.5841], ["Ga", 0.1736, 0.8315, 0.5875], ["Ga", 0.9946, 0.9905, 0.5851], ["Ga", 0.166, 0.3364, 0.5831], ["Ga", 0.3477, 0.6668, 0.5832], ["Ga", 0.3319, 0.1647, 0.5808], ["Ga", 0.4981, 0.4967, 0.5727], ["Ga", 0.6686, 0.8339, 0.5844], ["Ga", 0.504, 0.9996, 0.5852], ["Ga", 0.6663, 0.3313, 0.5818], ["Ga", 0.8351, 0.6617, 0.5839], ["Ga", 0.8359, 0.1661, 0.5823], ["N", 0.176, 0.6669, 0.5715], ["N", 0.3355, 0.9977, 0.5709], ["N", 0.1615, 0.1644, 0.5705], ["N", 0.3309, 0.4955, 0.5675], ["N", 0.5055, 0.8362, 0.5698], ["N", 0.5005, 0.3305, 0.5679], ["N", 0.668, 0.6655, 0.5699], ["N", 0.8346, 0.9978, 0.57], ["N", 0.6671, 0.1646, 0.5694], ["N", 0.8363, 0.498, 0.5697], ["N", 0.0035, 0.829, 0.5714], ["N", 0.0013, 0.3359, 0.5697], ["Ga", 0.1677, 0.6673, 0.53], ["Ga", 0.3334, 0.9978, 0.5297], ["Ga", 0.1648, 0.166, 0.5294], ["Ga", 0.3301, 0.4995, 0.5271], ["Ga", 0.501, 0.8344, 0.5293], ["Ga", 0.5003, 0.3306, 0.5271], ["Ga", 0.67, 0.6699, 0.5281], ["Ga", 0.8341, 0.0, 0.5293], ["Ga", 0.6663, 0.1653, 0.529], ["Ga", 0.8344, 0.4999, 0.5291], ["Ga", 0.0018, 0.8335, 0.5301], ["Ga", 0.9998, 0.334, 0.529], ["N", 0.0, 0.5, 0.5156], ["N", 0.1667, 0.8333, 0.5156], ["N", 0.0, 0.0, 0.5156], ["N", 0.1667, 0.3333, 0.5156], ["N", 0.3333, 0.6667, 0.5156], ["N", 0.3333, 0.1667, 0.5156], ["N", 0.5, 0.5, 0.5156], ["N", 0.6667, 0.8333, 0.5156], ["N", 0.5, 0.0, 0.5156], ["N", 0.6667, 0.3333, 0.5156], ["N", 0.8333, 0.6667, 0.5156], ["N", 0.8333, 0.1667, 0.5156], ["Ga", 0.0, 0.5, 0.4749], ["Ga", 0.1667, 0.8333, 0.4749], ["Ga", 0.0, 0.0, 0.4749], ["Ga", 0.1667, 0.3333, 0.4749], ["Ga", 0.3333, 0.6667, 0.4749], ["Ga", 0.3333, 0.1667, 0.4749], ["Ga", 0.5, 0.5, 0.4749], ["Ga", 0.6667, 0.8333, 0.4749], ["Ga", 0.5, 0.0, 0.4749], ["Ga", 0.6667, 0.3333, 0.4749], ["Ga", 0.8333, 0.6667, 0.4749], ["Ga", 0.8333, 0.1667, 0.4749], ["N", 0.1667, 0.6667, 0.4616], ["N", 0.3333, 1.0, 0.4616], ["N", 0.1667, 0.1667, 0.4616], ["N", 0.3333, 0.5, 0.4616], ["N", 0.5, 0.8333, 0.4616], ["N", 0.5, 0.3333, 0.4616], ["N", 0.6667, 0.6667, 0.4616], ["N", 0.8333, 1.0, 0.4616], ["N", 0.6667, 0.1667, 0.4616], ["N", 0.8333, 0.5, 0.4616], ["N", 0.0, 0.8333, 0.4616], ["N", 1.0, 0.3333, 0.4616], ["Ga", 0.1667, 0.6667, 0.421], ["Ga", 0.3333, 1.0, 0.421], ["Ga", 0.1667, 0.1667, 0.421], ["Ga", 0.3333, 0.5, 0.421], ["Ga", 0.5, 0.8333, 0.421], ["Ga", 0.5, 0.3333, 0.421], ["Ga", 0.6667, 0.6667, 0.421], ["Ga", 0.8333, 1.0, 0.421], ["Ga", 0.6667, 0.1667, 0.421], ["Ga", 0.8333, 0.5, 0.421], ["Ga", 0.0, 0.8333, 0.421], ["Ga", 1.0, 0.3333, 0.421], ["N", 0.0, 0.5, 0.4077], ["N", 0.1667, 0.8333, 0.4077], ["N", 0.0, 0.0, 0.4077], ["N", 0.1667, 0.3333, 0.4077], ["N", 0.3333, 0.6667, 0.4077], ["N", 0.3333, 0.1667, 0.4077], ["N", 0.5, 0.5, 0.4077], ["N", 0.6667, 0.8333, 0.4077], ["N", 0.5, 0.0, 0.4077], ["N", 0.6667, 0.3333, 0.4077], ["N", 0.8333, 0.6667, 0.4077], ["N", 0.8333, 0.1667, 0.4077], ["Ga", 0.0, 0.5, 0.367], ["Ga", 0.1667, 0.8333, 0.367], ["Ga", 0.0, 0.0, 0.367], ["Ga", 0.1667, 0.3333, 0.367], ["Ga", 0.3333, 0.6667, 0.367], ["Ga", 0.3333, 0.1667, 0.367], ["Ga", 0.5, 0.5, 0.367], ["Ga", 0.6667, 0.8333, 0.367], ["Ga", 0.5, 0.0, 0.367], ["Ga", 0.6667, 0.3333, 0.367], ["Ga", 0.8333, 0.6667, 0.367], ["Ga", 0.8333, 0.1667, 0.367], ["N", 0.1667, 0.6667, 0.3537], ["N", 0.3333, 1.0, 0.3537], ["N", 0.1667, 0.1667, 0.3537], ["N", 0.3333, 0.5, 0.3537], ["N", 0.5, 0.8333, 0.3537], ["N", 0.5, 0.3333, 0.3537], ["N", 0.6667, 0.6667, 0.3537], ["N", 0.8333, 1.0, 0.3537], ["N", 0.6667, 0.1667, 0.3537], ["N", 0.8333, 0.5, 0.3537], ["N", 0.0, 0.8333, 0.3537], ["N", 1.0, 0.3333, 0.3537], ["H", 0.3333, 1.0, 0.3325], ["H", 0.1667, 0.1667, 0.3325], ["H", 0.3333, 0.5, 0.3325], ["H", 0.5, 0.8333, 0.3325], ["H", 0.6667, 0.6667, 0.3325], ["H", 0.6667, 0.1667, 0.3325], ["H", 0.8333, 0.5, 0.3325], ["H", 0.0, 0.8333, 0.3325], ["H", 1.0, 0.3333, 0.3325], ["Ga", 0.0029, 0.5031, 0.9987], ["Ga", 0.1664, 0.8314, 0.0073], ["Ga", 0.0033, 0.9957, 0.9992], ["Ga", 0.1561, 0.3201, 0.9973], ["Ga", 0.3375, 0.665, 0.9978], ["Ga", 0.3382, 0.1678, 0.9984], ["Ga", 0.5007, 0.5002, 0.0067], ["Ga", 0.6717, 0.8436, 0.9976], ["Ga", 0.5022, 0.9979, 0.9996], ["Ga", 0.6758, 0.3319, 0.9983], ["Ga", 0.8268, 0.6623, 0.9987], ["Ga", 0.8348, 0.1663, 0.0093], ["N", 0.1724, 0.6662, 0.0132], ["N", 0.335, 0.0005, 0.0131], ["N", 0.1702, 0.1636, 0.0125], ["N", 0.3268, 0.4913, 0.0119], ["N", 0.5013, 0.8315, 0.0127], ["N", 0.5068, 0.3339, 0.0124], ["N", 0.6652, 0.6724, 0.0132], ["N", 0.8403, 0.0008, 0.0144], ["N", 0.6656, 0.1639, 0.0147], ["N", 0.8353, 0.5008, 0.0128], ["N", 0.9959, 0.8257, 0.0139], ["N", 0.0017, 0.3367, 0.0138], ["Ga", 0.1676, 0.665, 0.0544], ["Ga", 0.3351, 0.0017, 0.0545], ["Ga", 0.1672, 0.1665, 0.0532], ["Ga", 0.3307, 0.4989, 0.0539], ["Ga", 0.5004, 0.8328, 0.0533], ["Ga", 0.501, 0.3319, 0.0542], ["Ga", 0.6682, 0.6693, 0.0543], ["Ga", 0.8339, 0.9976, 0.055], ["Ga", 0.6646, 0.1666, 0.0552], ["Ga", 0.8337, 0.5002, 0.0533], ["Ga", 0.9979, 0.8322, 0.0547], ["Ga", 0.0027, 0.3362, 0.0548], ["N", 0.0, 0.5, 0.0672], ["N", 0.1667, 0.8333, 0.0672], ["N", 0.0, 0.0, 0.0672], ["N", 0.1667, 0.3333, 0.0672], ["N", 0.3333, 0.6667, 0.0672], ["N", 0.3333, 0.1667, 0.0672], ["N", 0.5, 0.5, 0.0672], ["N", 0.6667, 0.8333, 0.0672], ["N", 0.5, 0.0, 0.0672], ["N", 0.6667, 0.3333, 0.0672], ["N", 0.8333, 0.6667, 0.0672], ["N", 0.8333, 0.1667, 0.0672], ["Ga", 0.0, 0.5, 0.1079], ["Ga", 0.1667, 0.8333, 0.1079], ["Ga", 0.0, 0.0, 0.1079], ["Ga", 0.1667, 0.3333, 0.1079], ["Ga", 0.3333, 0.6667, 0.1079], ["Ga", 0.3333, 0.1667, 0.1079], ["Ga", 0.5, 0.5, 0.1079], ["Ga", 0.6667, 0.8333, 0.1079], ["Ga", 0.5, 0.0, 0.1079], ["Ga", 0.6667, 0.3333, 0.1079], ["Ga", 0.8333, 0.6667, 0.1079], ["Ga", 0.8333, 0.1667, 0.1079], ["N", 0.1667, 0.6667, 0.1212], ["N", 0.3333, 1.0, 0.1212], ["N", 0.1667, 0.1667, 0.1212], ["N", 0.3333, 0.5, 0.1212], ["N", 0.5, 0.8333, 0.1212], ["N", 0.5, 0.3333, 0.1212], ["N", 0.6667, 0.6667, 0.1212], ["N", 0.8333, 1.0, 0.1212], ["N", 0.6667, 0.1667, 0.1212], ["N", 0.8333, 0.5, 0.1212], ["N", 0.0, 0.8333, 0.1212], ["N", 1.0, 0.3333, 0.1212], ["Ga", 0.1667, 0.6667, 0.1618], ["Ga", 0.3333, 1.0, 0.1618], ["Ga", 0.1667, 0.1667, 0.1618], ["Ga", 0.3333, 0.5, 0.1618], ["Ga", 0.5, 0.8333, 0.1618], ["Ga", 0.5, 0.3333, 0.1618], ["Ga", 0.6667, 0.6667, 0.1618], ["Ga", 0.8333, 1.0, 0.1618], ["Ga", 0.6667, 0.1667, 0.1618], ["Ga", 0.8333, 0.5, 0.1618], ["Ga", 0.0, 0.8333, 0.1618], ["Ga", 1.0, 0.3333, 0.1618], ["N", 0.0, 0.5, 0.1751], ["N", 0.1667, 0.8333, 0.1751], ["N", 0.0, 0.0, 0.1751], ["N", 0.1667, 0.3333, 0.1751], ["N", 0.3333, 0.6667, 0.1751], ["N", 0.3333, 0.1667, 0.1751], ["N", 0.5, 0.5, 0.1751], ["N", 0.6667, 0.8333, 0.1751], ["N", 0.5, 0.0, 0.1751], ["N", 0.6667, 0.3333, 0.1751], ["N", 0.8333, 0.6667, 0.1751], ["N", 0.8333, 0.1667, 0.1751], ["Ga", 0.0, 0.5, 0.2158], ["Ga", 0.1667, 0.8333, 0.2158], ["Ga", 0.0, 0.0, 0.2158], ["Ga", 0.1667, 0.3333, 0.2158], ["Ga", 0.3333, 0.6667, 0.2158], ["Ga", 0.3333, 0.1667, 0.2158], ["Ga", 0.5, 0.5, 0.2158], ["Ga", 0.6667, 0.8333, 0.2158], ["Ga", 0.5, 0.0, 0.2158], ["Ga", 0.6667, 0.3333, 0.2158], ["Ga", 0.8333, 0.6667, 0.2158], ["Ga", 0.8333, 0.1667, 0.2158], ["N", 0.1667, 0.6667, 0.2291], ["N", 0.3333, 1.0, 0.2291], ["N", 0.1667, 0.1667, 0.2291], ["N", 0.3333, 0.5, 0.2291], ["N", 0.5, 0.8333, 0.2291], ["N", 0.5, 0.3333, 0.2291], ["N", 0.6667, 0.6667, 0.2291], ["N", 0.8333, 1.0, 0.2291], ["N", 0.6667, 0.1667, 0.2291], ["N", 0.8333, 0.5, 0.2291], ["N", 0.0, 0.8333, 0.2291], ["N", 1.0, 0.3333, 0.2291], ["H", 0.3333, 1.0, 0.2503], ["H", 0.1667, 0.1667, 0.2503], ["H", 0.3333, 0.5, 0.2503], ["H", 0.5, 0.8333, 0.2503], ["H", 0.6667, 0.6667, 0.2503], ["H", 0.6667, 0.1667, 0.2503], ["H", 0.8333, 0.5, 0.2503], ["H", 0.0, 0.8333, 0.2503], ["H", 1.0, 0.3333, 0.2503], ["Sc", 0.1609, 0.1723, 0.6334], ["La", 0.7342, 0.9132, 0.8715], ["O", 0.7824, 0.6448, 0.9619], ["O", 0.6995, 0.31, 0.9616], ["O", 0.9179, 0.014, 0.9139], ["O", 0.0006, 0.9929, 0.6239], ["La", 0.691, 0.9973, 0.6503], ["O", 0.6689, 0.5345, 0.7318], ["O", 0.7786, 0.4319, 0.844], ["O", 0.7094, 0.9018, 0.9615], ["La", 0.8507, 0.1522, 0.935], ["O", 0.6533, 0.3239, 0.62], ["O", 0.1946, 0.1539, 0.6729], ["La", 0.4495, 0.1128, 0.7962], ["O", 0.8207, 0.1908, 0.8573], ["Sc", 0.828, 0.8245, 0.9369], ["O", 0.1801, 0.8173, 0.6256], ["O", 0.4652, 0.6013, 0.6786], ["O", 0.1959, 0.9692, 0.7746], ["La", 0.7006, 0.064, 0.7443], ["La", 0.4655, 0.1515, 0.65], ["O", 0.1788, 0.3921, 0.854], ["La", 0.2223, 0.2028, 0.855], ["La", 0.1092, 0.7592, 0.8009], ["La", 0.0612, 0.4171, 0.7303], ["O", 0.8748, 0.0438, 0.7723], ["O", 0.6849, 0.1569, 0.795], ["La", 0.9695, 0.9945, 0.6957], ["O", 0.1566, 0.226, 0.8086], ["O", 0.0226, 0.5195, 0.9615], ["O", 0.0059, 0.508, 0.6239], ["O", 0.98, 0.018, 0.8525], ["O", 0.6193, 0.346, 0.9102], ["La", 0.1798, 0.476, 0.9297], ["O", 0.9146, 0.5456, 0.6904], ["O", 0.7298, 0.9648, 0.7008], ["O", 0.4765, 0.5004, 0.8647], ["O", 0.4315, 0.0266, 0.9079], ["La", 0.6375, 0.7243, 0.7115], ["O", 0.057, 0.1981, 0.7222], ["O", 0.2275, 0.417, 0.7633], ["O", 0.2878, 0.3393, 0.9129], ["O", 0.0778, 0.7586, 0.8517], ["La", 0.5259, 0.4998, 0.9083], ["La", 0.4818, 0.4683, 0.7664], ["O", 0.1736, 0.3526, 0.6222], ["La", 0.4927, 0.8431, 0.9282], ["O", 0.4697, 0.9683, 0.7578], ["La", 0.3162, 0.9991, 0.7277], ["La", 0.6805, 0.3561, 0.7029], ["O", 0.4253, 0.1416, 0.8463], ["O", 0.8117, 0.638, 0.6217], ["O", 0.5944, 0.7351, 0.7619], ["Sc", 0.2018, 0.4357, 0.8058], ["La", 0.6363, 0.2193, 0.8711], ["O", 0.9532, 0.3854, 0.9082], ["La", 0.4799, 0.7892, 0.8034], ["La", 0.8574, 0.5197, 0.9312], ["O", 0.4911, 0.1128, 0.6995], ["La", 0.2214, 0.5618, 0.6473], ["O", 0.0028, 0.958, 0.9629], ["La", 0.9324, 0.6804, 0.7299], ["La", 0.3237, 0.3545, 0.6968], ["O", 0.8377, 0.1789, 0.6207], ["La", 0.9865, 0.7291, 0.6533], ["Sc", 0.7903, 0.8275, 0.7774], ["O", 0.7948, 0.7516, 0.6765], ["O", 0.7783, 0.729, 0.8652], ["Sc", 0.8239, 0.3386, 0.6361], ["O", 0.6354, 0.7442, 0.9142], ["O", 0.0384, 0.596, 0.7617], ["O", 0.3336, 0.1893, 0.6186], ["O", 0.6823, 0.8283, 0.6223], ["O", 0.0969, 0.274, 0.9612], ["O", 0.3631, 0.1749, 0.9606], ["La", 0.166, 0.105, 0.929], ["O", 0.7282, 0.2285, 0.6684], ["O", 0.4963, 0.8107, 0.8543], ["Sc", 0.5171, 0.1676, 0.9387], ["O", 0.3423, 0.8983, 0.8164], ["O", 0.1784, 0.4556, 0.6901], ["O", 0.6796, 0.0502, 0.9061], ["O", 0.9326, 0.7492, 0.913], ["Sc", 0.9861, 0.8457, 0.874], ["La", 0.8874, 0.1222, 0.8179], ["O", 0.8773, 0.8546, 0.7371], ["O", 0.8506, 0.6909, 0.7925], ["O", 0.9877, 0.3711, 0.809], ["O", 0.8086, 0.3056, 0.7409], ["O", 0.3001, 0.6477, 0.8953], ["O", 0.3533, 0.2394, 0.7402], ["O", 0.2347, 0.6185, 0.8251], ["O", 0.5185, 0.0025, 0.6239], ["O", 0.1799, 0.0126, 0.8856], ["O", 0.3985, 0.6389, 0.6185], ["La", 0.3146, 0.9003, 0.8658], ["O", 0.3501, 0.6547, 0.9603], ["La", 0.6715, 0.5746, 0.8317], ["La", 0.1257, 0.1412, 0.7634], ["La", 0.9967, 0.4457, 0.857], ["O", 0.5801, 0.3737, 0.7938], ["O", 0.7136, 0.8601, 0.815], ["O", 0.098, 0.8701, 0.7026], ["Sc", 0.3545, 0.5936, 0.8581], ["La", 0.5997, 0.6023, 0.6412], ["La", 0.8087, 0.3964, 0.7878], ["O", 0.5213, 0.3744, 0.6724], ["O", 0.4297, 0.5495, 0.8094], ["O", 0.513, 0.0109, 0.9623]]}, "structure_after_r2scan": {"lattice_angstrom": [[9.567, 5.524, 0.0], [-9.567, 5.524, 0.0], [0.0, 0.0, 48.143]], "sites_fractional": [["Ga", 0.0041, 0.5052, 0.5835], ["Ga", 0.1708, 0.8317, 0.5874], ["Ga", 0.9952, 0.9936, 0.5846], ["Ga", 0.1652, 0.3401, 0.5829], ["Ga", 0.3464, 0.6692, 0.5826], ["Ga", 0.329, 0.1667, 0.581], ["Ga", 0.4974, 0.499, 0.5738], ["Ga", 0.6677, 0.8389, 0.5835], ["Ga", 0.5017, 0.0025, 0.5851], ["Ga", 0.6663, 0.3339, 0.5813], ["Ga", 0.8323, 0.6638, 0.5842], ["Ga", 0.8353, 0.1706, 0.5832], ["N", 0.175, 0.6689, 0.5709], ["N", 0.3329, 0.9996, 0.5708], ["N", 0.1604, 0.1672, 0.5699], ["N", 0.331, 0.4981, 0.5672], ["N", 0.5037, 0.8395, 0.5693], ["N", 0.499, 0.3324, 0.568], ["N", 0.6664, 0.6686, 0.5696], ["N", 0.8355, 0.003, 0.5699], ["N", 0.6664, 0.1665, 0.5693], ["N", 0.8353, 0.5014, 0.5693], ["N", 0.0019, 0.8304, 0.5711], ["N", 0.9996, 0.3373, 0.5692], ["Ga", 0.1676, 0.6676, 0.5301], ["Ga", 0.333, 0.9981, 0.53], ["Ga", 0.1645, 0.1664, 0.5295], ["Ga", 0.3304, 0.4996, 0.5273], ["Ga", 0.5007, 0.835, 0.5293], ["Ga", 0.5, 0.3311, 0.5275], ["Ga", 0.6696, 0.6698, 0.5284], ["Ga", 0.8345, 0.0012, 0.5295], ["Ga", 0.6663, 0.1653, 0.5293], ["Ga", 0.8344, 0.5007, 0.5292], ["Ga", 0.0015, 0.8335, 0.5303], ["Ga", 0.9994, 0.3338, 0.5292], ["N", 0.0, 0.5, 0.5156], ["N", 0.1667, 0.8333, 0.5156], ["N", 0.0, 0.0, 0.5156], ["N", 0.1667, 0.3333, 0.5156], ["N", 0.3333, 0.6667, 0.5156], ["N", 0.3333, 0.1667, 0.5156], ["N", 0.5, 0.5, 0.5156], ["N", 0.6667, 0.8333, 0.5156], ["N", 0.5, 0.0, 0.5156], ["N", 0.6667, 0.3333, 0.5156], ["N", 0.8333, 0.6667, 0.5156], ["N", 0.8333, 0.1667, 0.5156], ["Ga", 0.0, 0.5, 0.4749], ["Ga", 0.1667, 0.8333, 0.4749], ["Ga", 0.0, 0.0, 0.4749], ["Ga", 0.1667, 0.3333, 0.4749], ["Ga", 0.3333, 0.6667, 0.4749], ["Ga", 0.3333, 0.1667, 0.4749], ["Ga", 0.5, 0.5, 0.4749], ["Ga", 0.6667, 0.8333, 0.4749], ["Ga", 0.5, 0.0, 0.4749], ["Ga", 0.6667, 0.3333, 0.4749], ["Ga", 0.8333, 0.6667, 0.4749], ["Ga", 0.8333, 0.1667, 0.4749], ["N", 0.1667, 0.6667, 0.4616], ["N", 0.3333, 1.0, 0.4616], ["N", 0.1667, 0.1667, 0.4616], ["N", 0.3333, 0.5, 0.4616], ["N", 0.5, 0.8333, 0.4616], ["N", 0.5, 0.3333, 0.4616], ["N", 0.6667, 0.6667, 0.4616], ["N", 0.8333, 1.0, 0.4616], ["N", 0.6667, 0.1667, 0.4616], ["N", 0.8333, 0.5, 0.4616], ["N", 0.0, 0.8333, 0.4616], ["N", 1.0, 0.3333, 0.4616], ["Ga", 0.1667, 0.6667, 0.421], ["Ga", 0.3333, 1.0, 0.421], ["Ga", 0.1667, 0.1667, 0.421], ["Ga", 0.3333, 0.5, 0.421], ["Ga", 0.5, 0.8333, 0.421], ["Ga", 0.5, 0.3333, 0.421], ["Ga", 0.6667, 0.6667, 0.421], ["Ga", 0.8333, 1.0, 0.421], ["Ga", 0.6667, 0.1667, 0.421], ["Ga", 0.8333, 0.5, 0.421], ["Ga", 0.0, 0.8333, 0.421], ["Ga", 1.0, 0.3333, 0.421], ["N", 0.0, 0.5, 0.4077], ["N", 0.1667, 0.8333, 0.4077], ["N", 0.0, 0.0, 0.4077], ["N", 0.1667, 0.3333, 0.4077], ["N", 0.3333, 0.6667, 0.4077], ["N", 0.3333, 0.1667, 0.4077], ["N", 0.5, 0.5, 0.4077], ["N", 0.6667, 0.8333, 0.4077], ["N", 0.5, 0.0, 0.4077], ["N", 0.6667, 0.3333, 0.4077], ["N", 0.8333, 0.6667, 0.4077], ["N", 0.8333, 0.1667, 0.4077], ["Ga", 0.0, 0.5, 0.367], ["Ga", 0.1667, 0.8333, 0.367], ["Ga", 0.0, 0.0, 0.367], ["Ga", 0.1667, 0.3333, 0.367], ["Ga", 0.3333, 0.6667, 0.367], ["Ga", 0.3333, 0.1667, 0.367], ["Ga", 0.5, 0.5, 0.367], ["Ga", 0.6667, 0.8333, 0.367], ["Ga", 0.5, 0.0, 0.367], ["Ga", 0.6667, 0.3333, 0.367], ["Ga", 0.8333, 0.6667, 0.367], ["Ga", 0.8333, 0.1667, 0.367], ["N", 0.1667, 0.6667, 0.3537], ["N", 0.3333, 1.0, 0.3537], ["N", 0.1667, 0.1667, 0.3537], ["N", 0.3333, 0.5, 0.3537], ["N", 0.5, 0.8333, 0.3537], ["N", 0.5, 0.3333, 0.3537], ["N", 0.6667, 0.6667, 0.3537], ["N", 0.8333, 1.0, 0.3537], ["N", 0.6667, 0.1667, 0.3537], ["N", 0.8333, 0.5, 0.3537], ["N", 0.0, 0.8333, 0.3537], ["N", 1.0, 0.3333, 0.3537], ["H", 0.3333, 1.0, 0.3325], ["H", 0.1667, 0.1667, 0.3325], ["H", 0.3333, 0.5, 0.3325], ["H", 0.5, 0.8333, 0.3325], ["H", 0.6667, 0.6667, 0.3325], ["H", 0.6667, 0.1667, 0.3325], ["H", 0.8333, 0.5, 0.3325], ["H", 0.0, 0.8333, 0.3325], ["H", 1.0, 0.3333, 0.3325], ["Ga", 0.9992, 0.5024, 0.9977], ["Ga", 0.165, 0.8317, 0.0064], ["Ga", 0.0014, 0.9961, 0.9989], ["Ga", 0.1551, 0.321, 0.9967], ["Ga", 0.3341, 0.6628, 0.9969], ["Ga", 0.3375, 0.1686, 0.9971], ["Ga", 0.5008, 0.5004, 0.0057], ["Ga", 0.668, 0.8422, 0.9985], ["Ga", 0.4983, 0.9962, 1.0], ["Ga", 0.6736, 0.33, 0.9975], ["Ga", 0.8244, 0.6632, 0.9983], ["Ga", 0.8342, 0.1673, 0.0098], ["N", 0.1694, 0.6656, 0.0127], ["N", 0.3324, 0.0011, 0.0133], ["N", 0.1691, 0.1639, 0.0122], ["N", 0.3268, 0.4911, 0.0117], ["N", 0.4969, 0.829, 0.013], ["N", 0.5061, 0.3339, 0.0122], ["N", 0.6637, 0.6724, 0.0137], ["N", 0.8388, 0.0011, 0.0147], ["N", 0.6639, 0.1628, 0.0148], ["N", 0.8325, 0.5006, 0.0125], ["N", 0.9947, 0.8259, 0.0137], ["N", 0.0009, 0.338, 0.0139], ["Ga", 0.1673, 0.6651, 0.0538], ["Ga", 0.3343, 0.0018, 0.0541], ["Ga", 0.1673, 0.1666, 0.0527], ["Ga", 0.3307, 0.4987, 0.0533], ["Ga", 0.4995, 0.8322, 0.0531], ["Ga", 0.501, 0.3319, 0.0536], ["Ga", 0.6677, 0.6689, 0.0542], ["Ga", 0.8341, 0.9978, 0.0549], ["Ga", 0.6642, 0.1665, 0.055], ["Ga", 0.8333, 0.5002, 0.0528], ["Ga", 0.9977, 0.8321, 0.0542], ["Ga", 0.003, 0.3368, 0.0544], ["N", 0.0, 0.5, 0.0672], ["N", 0.1667, 0.8333, 0.0672], ["N", 0.0, 0.0, 0.0672], ["N", 0.1667, 0.3333, 0.0672], ["N", 0.3333, 0.6667, 0.0672], ["N", 0.3333, 0.1667, 0.0672], ["N", 0.5, 0.5, 0.0672], ["N", 0.6667, 0.8333, 0.0672], ["N", 0.5, 0.0, 0.0672], ["N", 0.6667, 0.3333, 0.0672], ["N", 0.8333, 0.6667, 0.0672], ["N", 0.8333, 0.1667, 0.0672], ["Ga", 0.0, 0.5, 0.1079], ["Ga", 0.1667, 0.8333, 0.1079], ["Ga", 0.0, 0.0, 0.1079], ["Ga", 0.1667, 0.3333, 0.1079], ["Ga", 0.3333, 0.6667, 0.1079], ["Ga", 0.3333, 0.1667, 0.1079], ["Ga", 0.5, 0.5, 0.1079], ["Ga", 0.6667, 0.8333, 0.1079], ["Ga", 0.5, 0.0, 0.1079], ["Ga", 0.6667, 0.3333, 0.1079], ["Ga", 0.8333, 0.6667, 0.1079], ["Ga", 0.8333, 0.1667, 0.1079], ["N", 0.1667, 0.6667, 0.1212], ["N", 0.3333, 1.0, 0.1212], ["N", 0.1667, 0.1667, 0.1212], ["N", 0.3333, 0.5, 0.1212], ["N", 0.5, 0.8333, 0.1212], ["N", 0.5, 0.3333, 0.1212], ["N", 0.6667, 0.6667, 0.1212], ["N", 0.8333, 1.0, 0.1212], ["N", 0.6667, 0.1667, 0.1212], ["N", 0.8333, 0.5, 0.1212], ["N", 0.0, 0.8333, 0.1212], ["N", 1.0, 0.3333, 0.1212], ["Ga", 0.1667, 0.6667, 0.1618], ["Ga", 0.3333, 1.0, 0.1618], ["Ga", 0.1667, 0.1667, 0.1618], ["Ga", 0.3333, 0.5, 0.1618], ["Ga", 0.5, 0.8333, 0.1618], ["Ga", 0.5, 0.3333, 0.1618], ["Ga", 0.6667, 0.6667, 0.1618], ["Ga", 0.8333, 1.0, 0.1618], ["Ga", 0.6667, 0.1667, 0.1618], ["Ga", 0.8333, 0.5, 0.1618], ["Ga", 0.0, 0.8333, 0.1618], ["Ga", 1.0, 0.3333, 0.1618], ["N", 0.0, 0.5, 0.1751], ["N", 0.1667, 0.8333, 0.1751], ["N", 0.0, 0.0, 0.1751], ["N", 0.1667, 0.3333, 0.1751], ["N", 0.3333, 0.6667, 0.1751], ["N", 0.3333, 0.1667, 0.1751], ["N", 0.5, 0.5, 0.1751], ["N", 0.6667, 0.8333, 0.1751], ["N", 0.5, 0.0, 0.1751], ["N", 0.6667, 0.3333, 0.1751], ["N", 0.8333, 0.6667, 0.1751], ["N", 0.8333, 0.1667, 0.1751], ["Ga", 0.0, 0.5, 0.2158], ["Ga", 0.1667, 0.8333, 0.2158], ["Ga", 0.0, 0.0, 0.2158], ["Ga", 0.1667, 0.3333, 0.2158], ["Ga", 0.3333, 0.6667, 0.2158], ["Ga", 0.3333, 0.1667, 0.2158], ["Ga", 0.5, 0.5, 0.2158], ["Ga", 0.6667, 0.8333, 0.2158], ["Ga", 0.5, 0.0, 0.2158], ["Ga", 0.6667, 0.3333, 0.2158], ["Ga", 0.8333, 0.6667, 0.2158], ["Ga", 0.8333, 0.1667, 0.2158], ["N", 0.1667, 0.6667, 0.2291], ["N", 0.3333, 1.0, 0.2291], ["N", 0.1667, 0.1667, 0.2291], ["N", 0.3333, 0.5, 0.2291], ["N", 0.5, 0.8333, 0.2291], ["N", 0.5, 0.3333, 0.2291], ["N", 0.6667, 0.6667, 0.2291], ["N", 0.8333, 1.0, 0.2291], ["N", 0.6667, 0.1667, 0.2291], ["N", 0.8333, 0.5, 0.2291], ["N", 0.0, 0.8333, 0.2291], ["N", 1.0, 0.3333, 0.2291], ["H", 0.3333, 1.0, 0.2503], ["H", 0.1667, 0.1667, 0.2503], ["H", 0.3333, 0.5, 0.2503], ["H", 0.5, 0.8333, 0.2503], ["H", 0.6667, 0.6667, 0.2503], ["H", 0.6667, 0.1667, 0.2503], ["H", 0.8333, 0.5, 0.2503], ["H", 0.0, 0.8333, 0.2503], ["H", 1.0, 0.3333, 0.2503], ["Sc", 0.1547, 0.1818, 0.6338], ["La", 0.7195, 0.9337, 0.8719], ["O", 0.7695, 0.6464, 0.9622], ["O", 0.7009, 0.3022, 0.9614], ["O", 0.893, 0.015, 0.9149], ["O", 0.0053, 0.9946, 0.6231], ["La", 0.6838, 0.0078, 0.6504], ["O", 0.6402, 0.5593, 0.729], ["O", 0.7771, 0.466, 0.8412], ["O", 0.6998, 0.9032, 0.9628], ["La", 0.8232, 0.1344, 0.9421], ["O", 0.6555, 0.3342, 0.619], ["O", 0.1765, 0.1761, 0.6738], ["La", 0.44, 0.1459, 0.7958], ["O", 0.7496, 0.1516, 0.8553], ["Sc", 0.8137, 0.8234, 0.936], ["O", 0.1712, 0.8124, 0.6254], ["O", 0.4522, 0.6305, 0.678], ["O", 0.185, 0.0029, 0.7735], ["La", 0.694, 0.1015, 0.7459], ["La", 0.4686, 0.1724, 0.6496], ["O", 0.1662, 0.4239, 0.8538], ["La", 0.2103, 0.2322, 0.8572], ["La", 0.1006, 0.7942, 0.7985], ["La", 0.0556, 0.4519, 0.7308], ["O", 0.8658, 0.0722, 0.7735], ["O", 0.6758, 0.1917, 0.7931], ["La", 0.9533, 0.0254, 0.698], ["O", 0.1522, 0.2599, 0.8096], ["O", 0.0097, 0.5168, 0.9605], ["O", 0.0046, 0.5102, 0.6221], ["O", 0.9673, 0.0461, 0.8533], ["O", 0.6013, 0.3562, 0.9112], ["La", 0.1516, 0.4672, 0.9269], ["O", 0.8888, 0.5725, 0.6872], ["O", 0.7157, 0.9959, 0.7017], ["O", 0.4628, 0.5048, 0.865], ["O", 0.385, 0.0021, 0.9113], ["La", 0.6177, 0.7573, 0.7122], ["O", 0.0435, 0.2321, 0.7233], ["O", 0.2213, 0.4511, 0.7642], ["O", 0.2549, 0.3238, 0.9089], ["O", 0.0667, 0.7783, 0.8504], ["La", 0.4949, 0.5012, 0.9096], ["La", 0.4706, 0.4989, 0.7663], ["O", 0.1702, 0.3595, 0.6212], ["La", 0.4701, 0.8365, 0.928], ["O", 0.4598, 0.0072, 0.7558], ["La", 0.2998, 0.0278, 0.7272], ["La", 0.6657, 0.381, 0.7024], ["O", 0.4193, 0.1704, 0.8467], ["O", 0.806, 0.6493, 0.6216], ["O", 0.5818, 0.7663, 0.7628], ["Sc", 0.1928, 0.4646, 0.807], ["La", 0.6394, 0.2644, 0.8679], ["O", 0.956, 0.4425, 0.9014], ["La", 0.4723, 0.8196, 0.8049], ["La", 0.8402, 0.5207, 0.9305], ["O", 0.469, 0.1448, 0.698], ["La", 0.2185, 0.5868, 0.6467], ["O", 0.9922, 0.9555, 0.9627], ["La", 0.911, 0.7035, 0.7287], ["La", 0.3154, 0.3804, 0.6964], ["O", 0.8356, 0.1919, 0.6214], ["La", 0.9803, 0.7683, 0.6531], ["Sc", 0.7789, 0.857, 0.7779], ["O", 0.777, 0.7917, 0.6753], ["O", 0.77, 0.7558, 0.8638], ["Sc", 0.8231, 0.3553, 0.6375], ["O", 0.6211, 0.7462, 0.9155], ["O", 0.0344, 0.6366, 0.7599], ["O", 0.3246, 0.1929, 0.6183], ["O", 0.6797, 0.8475, 0.621], ["O", 0.0906, 0.2743, 0.9613], ["O", 0.3632, 0.182, 0.9597], ["La", 0.1613, 0.1006, 0.9291], ["O", 0.7128, 0.2434, 0.6685], ["O", 0.4781, 0.8281, 0.8568], ["Sc", 0.5175, 0.1583, 0.936], ["O", 0.3332, 0.9279, 0.8146], ["O", 0.1678, 0.4868, 0.69], ["O", 0.6569, 0.093, 0.9138], ["O", 0.9193, 0.7561, 0.9117], ["Sc", 0.9734, 0.865, 0.8734], ["La", 0.8808, 0.1551, 0.8189], ["O", 0.8578, 0.878, 0.737], ["O", 0.8364, 0.7146, 0.7905], ["O", 0.981, 0.4085, 0.8092], ["O", 0.8013, 0.3455, 0.74], ["O", 0.311, 0.6381, 0.8985], ["O", 0.3418, 0.2723, 0.7397], ["O", 0.228, 0.6513, 0.8262], ["O", 0.511, 0.0106, 0.6235], ["O", 0.1667, 0.0278, 0.8843], ["O", 0.3957, 0.6442, 0.6177], ["La", 0.3098, 0.9331, 0.8645], ["O", 0.3365, 0.6446, 0.9596], ["La", 0.6578, 0.6038, 0.8307], ["La", 0.1181, 0.1783, 0.7645], ["La", 0.0123, 0.5247, 0.8544], ["O", 0.5699, 0.4042, 0.7932], ["O", 0.7031, 0.8847, 0.8158], ["O", 0.0777, 0.8894, 0.7016], ["Sc", 0.3526, 0.6103, 0.8581], ["La", 0.5948, 0.6231, 0.6431], ["La", 0.8014, 0.4327, 0.7875], ["O", 0.5091, 0.3998, 0.6696], ["O", 0.4214, 0.5807, 0.8119], ["O", 0.4976, 0.0036, 0.9632]]}, "definitions": "The barrier for holes is the channel's valence edge less the insulator's, and that for electrons is the insulator's conduction edge less the channel's. By our own rule, the glass's valence edge passes over one filled level for every 20 anions, which in oxides usually puts it 0.2 to 0.7 eV under the highest, and with nitrogen can put it further. Its conduction edge passes over up to as many empty levels that are spread over fewer than ten atoms.", "run_times": ["r²SCAN and HSE06 on the channel's crystal (4 atoms): 11 s on 16 vCPUs (Intel Xeon).", "melt, quench and vibrations of the glass with PET-MAD, 6 runs (100 atoms): 1,864 to 2,225 s each on 4 vCPUs (AMD EPYC).", "r²SCAN relaxation of the glass in the DFT code, 6 runs (100 atoms): 293 to 573 s each on 16 vCPUs (AMD EPYC, Intel Xeon).", "levels of the glass in the DFT code, once with HSE06 and twice with dielectric-dependent PBE0, 6 runs (100 atoms): 297 to 589 s each on 16 vCPUs (AMD EPYC, Intel Xeon).", "melt and quench of the insulator on the channel with PET-MAD, 10 runs (277 atoms): 613 to 1,543 s each on 16 vCPUs (AMD EPYC, Intel Xeon).", "r²SCAN relaxation of the stack in the DFT code, 10 runs (367 atoms): 450 to 1,700 s each on 16 vCPUs (AMD EPYC, Intel Xeon)."]}